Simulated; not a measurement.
{"formula": "Cu2CdGeTe2S2", "space_group": "C2", "property": "point defect", "of": {"defect": "S vacancy"}, "method": {"name": "HSE06 supercell at one k-point, with the atoms held where r²SCAN left them after a search in PBEsol, and corrected for its size", "program": "VASP 6.6.1, with our DFT code for the band gap and the permittivities, and pydefect 0.10.1 for the correction", "known_error": "Seven anion vacancies' levels were 0.5 eV from measured ones on average."}, "notes": ["The remaining notes are on the crystal's structure and ground state.", "r²SCAN puts Cu's and Ag's filled d levels too high, so such a compound's gap is typically 0.6 to 1.1 eV too narrow, and can close."], "caution": "Some of these results are doubtful; see the notes after them.", "values": {"host_band_gap_eV": 1.04, "stable_charges": [0], "further_charges_may_be_stable": true, "transition_levels": []}, "structure": {"cell": {"a": 12.505, "b": 5.831, "c": 5.839, "beta": 116.08}, "sites": [["Cu", "4c", 0.2502, 0, 0.3031], ["Cd", "2a", 0, 0.479, 0], ["Ge", "2b", 0, 0.0397, 0.5], ["Te", "4c", 0.142, 0.7794, 0.8721], ["S", "4c", 0.1306, 0.2427, 0.3984]], "relaxed_in": "r²SCAN", "starting_structure": "a calculated one from the Open Quantum Materials Database"}, "ground_state": {"method": "r²SCAN", "program": "our DFT code", "energy_above_hull_meV_per_atom": 41, "magnetic_order": "none"}, "notes_on_the_results": {"notes": ["Charges from +2 to 0 were calculated, in a supercell of 48 atoms whose images lie 10.8 Å apart. There, at one mean-value k-point, away from Γ, VASP relaxed six defect structures with PBEsol, and then, with r²SCAN, the best at each charge that the defect held. A relaxation stops, often at its first step in the second functional, once it is predicted to gain under 4 meV more in the first or 8 meV in the second, and that gain is counted. One that runs out of steps may have up to 50 meV left. The size correction (after Kumagai and Oba) uses a static permittivity of 12.1 to 13.6 by axis, from our DFT code's perturbation theory with r²SCAN. That functional gives this crystal a direct gap of only 0.41 eV, so the permittivity is a rough one, from a coarse k-mesh that avoids the points of high symmetry.", "VASP then ran HSE06 on one of the defect's structures and on the perfect cell, with the atoms held. Those are the states that were stable in r²SCAN or might become so, and the hybrid hasn't tested any other charge. The valence-band top is the perfect cell's highest level, moved by r²SCAN's step from its k-point to the true top, and the gap of 1.0 eV is HSE06's by our DFT code. These values leave out spin–orbit coupling, which narrows the ground state's gap by 0.05 eV.", "The defect is neutral at every Fermi level, with no level found in the gap. No positive state was found to be stable in the gap. No negative state was found to be stable in the gap.", "Counting from the valence-band top, the study from r²SCAN's energies, in the same gap, has no level in the gap.", "At a charge of 0, its 2 nearest Cu (at first 2.29 Å away) move about 0.8 Å outwards, its nearest Ge (at first 2.30 Å away) moves about 0.35 Å inwards, and its nearest Cd (at first 2.58 Å away) moves about 0.4 Å inwards.", "No run was made at a negative charge, since the search stops where PBEsol shows no level of the defect's own for more electrons, so such a state isn't ruled out."]}, "run_times": {"this_property": ["Our DFT code, r²SCAN single point (8 atoms, 48 k-points): 9 s on 4 vCPUs (AMD EPYC).", "Our DFT code, HSE06 single point with band energies (8 atoms, 75 k-points, bands at 1 k-point): 76 s on 16 vCPUs (AMD EPYC).", "Our DFT code, r²SCAN single point with band energies (8 atoms, 5×5×5 k-mesh, bands at 4 k-points): 16 s on 4 vCPUs (AMD EPYC).", "Our DFT code, r²SCAN DFPT permittivity and Born charges with their ground state (8 atoms, 48 k-points): 2.9 min on 16 vCPUs (AMD EPYC).", "Our DFT code, r²SCAN DFPT Γ-point phonons with their ground state (8 atoms, 48 k-points): 14 min on 16 vCPUs (AMD EPYC).", "pydefect, finite-size charge corrections, 3 runs: 2 to 3 s each on 4 vCPUs (AMD EPYC), summing to 8 s.", "Its runs, timed or not, include those on the perfect crystal, and the semilocal search for the defect's structures."]}}